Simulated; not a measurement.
{"material": "amorphous Ga₂Hf₂O₇ on InGaAs₂", "family": "amorphous insulators on silicon, germanium and other cubic channels", "design": {"channel": "InGaAs2", "host": "Ga", "guest": "Hf", "share": 0.5, "nitrogen": 0}, "what": "one periodic stack of amorphous Ga₂Hf₂O₇ and InGaAs₂(001), with two interfaces", "formula": "Ga52Hf28In24As40O110", "method": "A stack is periodic, with two abrupt interfaces on InGaAs₂(001), and has no native oxide, interlayer, hydrogen or fixed charge. Both of the channel's faces end in Ga and In. The insulator has just enough extra anions to take the electrons of the faces' cut bonds. The channel is an unstrained, ordered cell of eight atoms, and not a random alloy. The insulator was melted and quenched between the faces by the learned potential PET-MAD, with every mass set to 25 u, under restraints that keep the channel whole, its back bonds free of anions, the anions apart and the film unpolarised. Then r²SCAN relaxed it for up to about eight steps at one k-point, with the channel's inner planes held, and lined up the two sides by the potentials at their atoms. The insulator's edges are medians over 6 cells of the glass alone, which PET-MAD quenched and r²SCAN relaxed. They are from PBE0 with 1/ε∞ of exact exchange, in one snapshot of PET-MAD's zero-point and 300 K vibrations. The channel's edges are HSE06's at r²SCAN's lattice, with the valence edge raised as spin–orbit coupling raises r²SCAN's. The code is our DFT code, but for the channel's lattice and spin–orbit shift and the glass's ε∞, which are VASP's.", "check_against_measurements": {"summary": "This method failed its check, against internal photoemission from one group on 12 channels and photoemission from seven groups on silicon. Between channels, a change in the insulator's conduction edge over the channel's valence edge was 0.68 eV off (root mean square), where 0.5 was allowed and predicting no change gives 0.70. A change of insulator was 0.69 eV off for electrons, against 0.64, and 0.87 for holes, against 0.92. Without silica, both were about twice as far off as predicting no change. Against internal photoemission, the conduction edges of insulators other than silica lay 0.5 eV too low on silicon, on average, and 0.5 eV too high on germanium. Barriers for holes were 0.7 eV too high on average, and Al₂O₃'s and HfO₂'s on silicon 0.9 to 2.3 eV too high. Nine of the alloy channels weren't compared, SiGe among them. The channel's gap, which the barrier for electrons subtracts, is unchecked, as are the density, the permittivity and the bonds.", "properties": {}}, "caveats": ["The potential feels no long-range field, and it sets where the ions near the interface end up, and so the interface's dipole. Melting eight pairs again in r²SCAN moved their mean barriers by up to 0.7 eV, and the standard errors leave that out.", "A stack has a gap if r²SCAN gives it over 0.3 eV at its one k-point. The others are averaged in, and the mean is unsound if they are the majority.", "By our own rule, a cell is partly crystallised if its cations' strongest Bragg peak is over half a perfect crystal's. Glassy ones have 0.15 to 0.4 of it, and some lie between.", "The hybrid's gaps of these glasses can miss those of real films by about 2 eV either way. Silica's is 9.9 eV against a measured 8.9 (Afanas'ev and Stesmans, 2000)."], "against_photoemission": "This very pair wasn't compared. In the check's HfO₂ on InGaAs₂, the insulator's conduction edge over the channel's valence edge is within 0.1 eV of one group's measured value, and the barrier for holes is 0.55 eV above what follows from that group's gap of the insulator. This design may miss by another amount.", "this_stack": {"electron_barrier_ev": 2.396, "hole_barrier_ev": 2.68, "r2scan_gap_at_one_k_point_ev": 1.223}, "mean_of_all_stacks": {"electron_barrier_ev": 2.146, "hole_barrier_ev": 2.93, "percent_with_a_gap": 100.0}, "partly_crystallised": false, "strongest_bragg_peak_of_the_cations": 0.185, "mean_atom_of_the_channel_faces": {"bonds_to_insulator_anions": 2.25, "bonds_to_insulator_cations": 0.125, "bonds_along_the_face": 0.0, "share_with_under_four_bonds": 0.062}, "largest_force_left_ev_angstrom": 0.127, "quench_ps": 13.8, "structure_from_learned_potential": {"lattice_angstrom": [[11.782, 0.0, 0.0], [0.0, 11.782, 0.0], [0.0, 0.0, 32.755]], "sites_fractional": [["Ga", 0.9797, 0.9855, 0.445], ["In", 0.2592, 0.2904, 0.4522], ["Ga", 0.0441, 0.5512, 0.4522], ["In", 0.2575, 0.7584, 0.4387], ["Ga", 0.4738, 0.9853, 0.4449], ["In", 0.764, 0.2371, 0.4574], ["Ga", 0.5286, 0.5387, 0.4609], ["In", 0.7559, 0.7647, 0.4417], ["As", 0.1143, 0.392, 0.4055], ["As", 0.3809, 0.1421, 0.4085], ["As", 0.1143, 0.8841, 0.4007], ["As", 0.4032, 0.6247, 0.4054], ["As", 0.6233, 0.3793, 0.4171], ["As", 0.8858, 0.1303, 0.4029], ["As", 0.6123, 0.8857, 0.4015], ["As", 0.8955, 0.6293, 0.4054], ["Ga", 0.0041, 0.2575, 0.3599], ["In", 0.2563, 0.0108, 0.36], ["Ga", 0.0022, 0.7529, 0.3585], ["In", 0.2571, 0.5049, 0.3605], ["Ga", 0.5053, 0.2576, 0.3635], ["In", 0.7533, 0.0063, 0.3579], ["Ga", 0.5023, 0.7518, 0.3586], ["In", 0.7529, 0.4966, 0.3636], ["As", 0.1151, 0.125, 0.3147], ["As", 0.385, 0.375, 0.3147], ["As", 0.1151, 0.625, 0.3147], ["As", 0.385, 0.875, 0.3147], ["As", 0.6151, 0.125, 0.3147], ["As", 0.885, 0.375, 0.3147], ["As", 0.6151, 0.625, 0.3147], ["As", 0.885, 0.875, 0.3147], ["Ga", 0.0, 0.0, 0.2698], ["In", 0.25, 0.25, 0.2698], ["Ga", 0.0, 0.5, 0.2698], ["In", 0.25, 0.75, 0.2698], ["Ga", 0.5, 0.0, 0.2698], ["In", 0.75, 0.25, 0.2698], ["Ga", 0.5, 0.5, 0.2698], ["In", 0.75, 0.75, 0.2698], ["As", 0.1151, 0.375, 0.2248], ["As", 0.385, 0.125, 0.2248], ["As", 0.1151, 0.875, 0.2248], ["As", 0.385, 0.625, 0.2248], ["As", 0.6151, 0.375, 0.2248], ["As", 0.885, 0.125, 0.2248], ["As", 0.6151, 0.875, 0.2248], ["As", 0.885, 0.625, 0.2248], ["Ga", 0.0, 0.25, 0.1798], ["In", 0.25, 0.0, 0.1798], ["Ga", 0.0, 0.75, 0.1798], ["In", 0.25, 0.5, 0.1798], ["Ga", 0.5, 0.25, 0.1798], ["In", 0.75, 0.0, 0.1798], ["Ga", 0.5, 0.75, 0.1798], ["In", 0.75, 0.5, 0.1798], ["As", 0.1151, 0.125, 0.1349], ["As", 0.385, 0.375, 0.1349], ["As", 0.1151, 0.625, 0.1349], ["As", 0.385, 0.875, 0.1349], ["As", 0.6151, 0.125, 0.1349], ["As", 0.885, 0.375, 0.1349], ["As", 0.6151, 0.625, 0.1349], ["As", 0.885, 0.875, 0.1349], ["Ga", 0.001, 0.0006, 0.092], ["In", 0.2513, 0.25, 0.0871], ["Ga", 0.0018, 0.4951, 0.0866], ["In", 0.259, 0.7404, 0.0908], ["Ga", 0.5035, 0.9996, 0.0887], ["In", 0.7483, 0.2517, 0.0887], ["Ga", 0.4959, 0.5013, 0.0919], ["In", 0.7536, 0.7477, 0.0902], ["As", 0.1235, 0.3756, 0.0384], ["As", 0.3945, 0.1301, 0.0393], ["As", 0.1281, 0.8787, 0.0527], ["As", 0.3843, 0.6111, 0.0436], ["As", 0.6105, 0.3891, 0.0449], ["As", 0.8864, 0.1215, 0.0458], ["As", 0.6257, 0.878, 0.046], ["As", 0.8893, 0.6306, 0.0403], ["Ga", 0.023, 0.2214, 0.9997], ["In", 0.2519, 0.9969, 0.0016], ["Ga", 0.0312, 0.755, 0.0036], ["In", 0.2684, 0.4865, 0.9858], ["Ga", 0.4942, 0.2801, 0.9961], ["In", 0.7968, 0.9662, 0.9978], ["Ga", 0.5015, 0.752, 0.0058], ["In", 0.7138, 0.5441, 0.9997], ["O", 0.9946, 0.0452, 0.4974], ["O", 0.9845, 0.9696, 0.8969], ["O", 0.143, 0.793, 0.7738], ["O", 0.3608, 0.4242, 0.4699], ["Ga", 0.044, 0.9743, 0.9483], ["Ga", 0.6455, 0.8416, 0.6061], ["O", 0.5372, 0.8922, 0.6416], ["Hf", 0.7685, 0.2211, 0.8361], ["Ga", 0.4453, 0.988, 0.7747], ["O", 0.3909, 0.4671, 0.7339], ["O", 0.6509, 0.6488, 0.4734], ["O", 0.5887, 0.6623, 0.9642], ["O", 0.1348, 0.4371, 0.7927], ["O", 0.9162, 0.7227, 0.6321], ["Hf", 0.7935, 0.5116, 0.9021], ["Ga", 0.2561, 0.7538, 0.7388], ["Hf", 0.3208, 0.4964, 0.7924], ["O", 0.7528, 0.4228, 0.9549], ["O", 0.4676, 0.0382, 0.8874], ["O", 0.6338, 0.9902, 0.5806], ["Hf", 0.2708, 0.7552, 0.943], ["Ga", 0.0315, 0.1564, 0.6182], ["Ga", 0.8115, 0.3727, 0.7479], ["Hf", 0.01, 0.3664, 0.5328], ["Ga", 0.8825, 0.8664, 0.5205], ["Hf", 0.1327, 0.6667, 0.5379], ["Ga", 0.1186, 0.1252, 0.5196], ["Ga", 0.3741, 0.4561, 0.5231], ["Ga", 0.4891, 0.0376, 0.6184], ["O", 0.2856, 0.4381, 0.8554], ["Hf", 0.2001, 0.7704, 0.8337], ["Ga", 0.2245, 0.721, 0.6388], ["O", 0.8983, 0.4101, 0.5745], ["O", 0.6948, 0.1455, 0.8942], ["O", 0.3128, 0.3649, 0.6335], ["Ga", 0.3213, 0.0585, 0.8568], ["O", 0.0987, 0.6494, 0.8509], ["Ga", 0.2607, 0.9564, 0.6184], ["O", 0.0072, 0.6584, 0.7096], ["O", 0.8829, 0.2713, 0.5024], ["O", 0.1491, 0.6566, 0.4731], ["O", 0.7464, 0.0877, 0.4972], ["O", 0.7742, 0.8924, 0.6356], ["Hf", 0.4326, 0.6566, 0.5741], ["O", 0.1365, 0.3948, 0.5712], ["O", 0.8208, 0.5258, 0.8411], ["Hf", 0.2771, 0.2021, 0.6502], ["O", 0.4271, 0.1869, 0.6191], ["Hf", 0.4831, 0.3508, 0.6102], ["Hf", 0.6486, 0.5061, 0.8183], ["O", 0.9802, 0.5899, 0.7821], ["Ga", 0.7975, 0.3195, 0.5969], ["Hf", 0.6313, 0.1488, 0.7065], ["O", 0.3582, 0.0048, 0.6609], ["O", 0.7117, 0.9163, 0.8748], ["Hf", 0.7779, 0.0694, 0.6241], ["O", 0.311, 0.2207, 0.7073], ["O", 0.2722, 0.8011, 0.6864], ["O", 0.3945, 0.356, 0.9614], ["Hf", 0.3192, 0.3424, 0.9011], ["O", 0.059, 0.4873, 0.6657], ["O", 0.094, 0.1445, 0.807], ["O", 0.8718, 0.9683, 0.5634], ["Hf", 0.4916, 0.2673, 0.811], ["Ga", 0.7755, 0.8964, 0.6963], ["O", 0.9883, 0.7784, 0.5495], ["O", 0.9494, 0.875, 0.9781], ["Hf", 0.9554, 0.7706, 0.7584], ["Ga", 0.5436, 0.1667, 0.9083], ["O", 0.5264, 0.7353, 0.8844], ["O", 0.3888, 0.8269, 0.9782], ["O", 0.2317, 0.7961, 0.5335], ["Ga", 0.8746, 0.1262, 0.5312], ["O", 0.645, 0.3375, 0.8269], ["O", 0.3604, 0.5914, 0.9371], ["O", 0.8781, 0.239, 0.64], ["O", 0.2415, 0.0424, 0.5177], ["O", 0.202, 0.9572, 0.8464], ["O", 0.6607, 0.3663, 0.6176], ["O", 0.8126, 0.3246, 0.8866], ["O", 0.1883, 0.9094, 0.9502], ["Hf", 0.1717, 0.2827, 0.8215], ["Ga", 0.6108, 0.7222, 0.5211], ["O", 0.3567, 0.7565, 0.6113], ["Hf", 0.0045, 0.5174, 0.8376], ["O", 0.875, 0.089, 0.8476], ["O", 0.7909, 0.6723, 0.9208], ["O", 0.8413, 0.4731, 0.6625], ["Ga", 0.6846, 0.4259, 0.6708], ["O", 0.6177, 0.1217, 0.6472], ["Ga", 0.5912, 0.9956, 0.8497], ["O", 0.5316, 0.2429, 0.7515], ["O", 0.2271, 0.5967, 0.749], ["O", 0.5985, 0.218, 0.9586], ["O", 0.6853, 0.8964, 0.957], ["O", 0.4345, 0.3486, 0.5545], ["O", 0.3684, 0.8684, 0.7526], ["O", 0.2525, 0.2001, 0.8732], ["Hf", 0.0302, 0.0095, 0.8359], ["O", 0.0552, 0.3531, 0.8606], ["O", 0.7238, 0.3039, 0.7067], ["O", 0.2916, 0.5682, 0.5514], ["O", 0.4678, 0.7819, 0.5308], ["O", 0.0984, 0.2741, 0.6501], ["O", 0.9652, 0.5109, 0.9036], ["O", 0.5215, 0.0184, 0.7264], ["O", 0.1454, 0.6771, 0.9753], ["Ga", 0.9599, 0.3523, 0.6694], ["O", 0.1826, 0.3887, 0.9371], ["O", 0.6256, 0.5628, 0.688], ["O", 0.3957, 0.1013, 0.809], ["O", 0.9161, 0.8757, 0.7152], ["O", 0.9592, 0.3864, 0.7261], ["Ga", 0.8247, 0.0178, 0.8957], ["O", 0.501, 0.5579, 0.5174], ["O", 0.8396, 0.0852, 0.9479], ["O", 0.974, 0.8767, 0.8092], ["O", 0.7746, 0.175, 0.575], ["O", 0.2863, 0.7794, 0.8853], ["O", 0.4736, 0.5316, 0.6165], ["Hf", 0.7785, 0.251, 0.9389], ["Hf", 0.968, 0.8619, 0.6077], ["Hf", 0.3498, 0.9176, 0.5236], ["O", 0.8959, 0.8616, 0.4653], ["O", 0.1795, 0.0919, 0.6171], ["O", 0.1025, 0.0995, 0.9779], ["Ga", 0.4824, 0.7423, 0.8284], ["O", 0.4662, 0.6961, 0.7095], ["O", 0.1316, 0.6313, 0.6011], ["Ga", 0.4205, 0.3181, 0.7214], ["Ga", 0.9382, 0.5991, 0.6614], ["O", 0.7969, 0.7158, 0.7566], ["Hf", 0.1794, 0.4688, 0.6213], ["O", 0.7156, 0.494, 0.7623], ["O", 0.0145, 0.1796, 0.5613], ["Hf", 0.44, 0.5487, 0.6795], ["O", 0.3804, 0.976, 0.5814], ["O", 0.9533, 0.2877, 0.9531], ["O", 0.0217, 0.5219, 0.5076], ["O", 0.1381, 0.8569, 0.6206], ["O", 0.138, 0.2674, 0.498], ["O", 0.507, 0.0054, 0.5004], ["Hf", 0.6489, 0.6686, 0.737], ["O", 0.4688, 0.2745, 0.8783], ["O", 0.4822, 0.4544, 0.8096], ["O", 0.6158, 0.5253, 0.8858], ["O", 0.325, 0.3129, 0.7921], ["O", 0.6201, 0.7079, 0.5798], ["Hf", 0.0722, 0.5215, 0.7377], ["O", 0.5847, 0.6613, 0.7968], ["O", 0.2778, 0.5786, 0.6599], ["O", 0.3426, 0.6763, 0.8147], ["O", 0.509, 0.3733, 0.6764], ["Hf", 0.6736, 0.7861, 0.9158], ["Ga", 0.0378, 0.3779, 0.9171], ["Hf", 0.4484, 0.869, 0.6936], ["O", 0.7654, 0.0548, 0.6977], ["O", 0.3555, 0.8909, 0.4606], ["Ga", 0.6475, 0.9927, 0.5234], ["O", 0.6245, 0.1224, 0.8188], ["O", 0.6426, 0.8245, 0.7106], ["O", 0.8477, 0.283, 0.7902], ["Ga", 0.5048, 0.5999, 0.9164], ["O", 0.5117, 0.8952, 0.8172], ["O", 0.7164, 0.8442, 0.5146], ["O", 0.9489, 0.0269, 0.633]]}, "structure_after_r2scan": {"lattice_angstrom": [[11.782, 0.0, 0.0], [0.0, 11.782, 0.0], [0.0, 0.0, 32.755]], "sites_fractional": [["Ga", 0.9756, 0.9784, 0.4444], ["In", 0.248, 0.2771, 0.4515], ["Ga", 0.0283, 0.5338, 0.4503], ["In", 0.2493, 0.7514, 0.4476], ["Ga", 0.4713, 0.9838, 0.4449], ["In", 0.7566, 0.2267, 0.4583], ["Ga", 0.5273, 0.5329, 0.4585], ["In", 0.7486, 0.76, 0.4404], ["As", 0.1075, 0.3833, 0.404], ["As", 0.378, 0.1383, 0.4078], ["As", 0.1136, 0.8745, 0.4028], ["As", 0.3968, 0.6264, 0.4074], ["As", 0.6198, 0.3716, 0.4165], ["As", 0.8844, 0.1275, 0.4033], ["As", 0.6082, 0.8839, 0.4011], ["As", 0.8881, 0.625, 0.4038], ["Ga", 0.0006, 0.2527, 0.3592], ["In", 0.2516, 0.004, 0.3613], ["Ga", 0.0004, 0.7504, 0.3589], ["In", 0.2554, 0.5036, 0.3622], ["Ga", 0.5023, 0.2547, 0.3633], ["In", 0.7515, 0.0041, 0.3584], ["Ga", 0.4977, 0.7492, 0.3593], ["In", 0.7479, 0.4918, 0.3633], ["As", 0.1151, 0.125, 0.3147], ["As", 0.385, 0.375, 0.3147], ["As", 0.1151, 0.625, 0.3147], ["As", 0.385, 0.875, 0.3147], ["As", 0.6151, 0.125, 0.3147], ["As", 0.885, 0.375, 0.3147], ["As", 0.6151, 0.625, 0.3147], ["As", 0.885, 0.875, 0.3147], ["Ga", 0.0, 0.0, 0.2698], ["In", 0.25, 0.25, 0.2698], ["Ga", 0.0, 0.5, 0.2698], ["In", 0.25, 0.75, 0.2698], ["Ga", 0.5, 0.0, 0.2698], ["In", 0.75, 0.25, 0.2698], ["Ga", 0.5, 0.5, 0.2698], ["In", 0.75, 0.75, 0.2698], ["As", 0.1151, 0.375, 0.2248], ["As", 0.385, 0.125, 0.2248], ["As", 0.1151, 0.875, 0.2248], ["As", 0.385, 0.625, 0.2248], ["As", 0.6151, 0.375, 0.2248], ["As", 0.885, 0.125, 0.2248], ["As", 0.6151, 0.875, 0.2248], ["As", 0.885, 0.625, 0.2248], ["Ga", 0.0, 0.25, 0.1798], ["In", 0.25, 0.0, 0.1798], ["Ga", 0.0, 0.75, 0.1798], ["In", 0.25, 0.5, 0.1798], ["Ga", 0.5, 0.25, 0.1798], ["In", 0.75, 0.0, 0.1798], ["Ga", 0.5, 0.75, 0.1798], ["In", 0.75, 0.5, 0.1798], ["As", 0.1151, 0.125, 0.1349], ["As", 0.385, 0.375, 0.1349], ["As", 0.1151, 0.625, 0.1349], ["As", 0.385, 0.875, 0.1349], ["As", 0.6151, 0.125, 0.1349], ["As", 0.885, 0.375, 0.1349], ["As", 0.6151, 0.625, 0.1349], ["As", 0.885, 0.875, 0.1349], ["Ga", 0.0021, 0.9988, 0.0922], ["In", 0.2495, 0.251, 0.0871], ["Ga", 0.0025, 0.4935, 0.0871], ["In", 0.262, 0.7381, 0.091], ["Ga", 0.504, 0.9975, 0.0877], ["In", 0.7488, 0.2498, 0.0891], ["Ga", 0.495, 0.502, 0.0915], ["In", 0.7511, 0.75, 0.089], ["As", 0.1167, 0.3721, 0.038], ["As", 0.389, 0.127, 0.0392], ["As", 0.128, 0.8745, 0.0529], ["As", 0.3788, 0.6054, 0.0421], ["As", 0.6034, 0.3799, 0.0453], ["As", 0.8842, 0.1163, 0.0466], ["As", 0.6211, 0.8742, 0.041], ["As", 0.8899, 0.6275, 0.0406], ["Ga", 0.0112, 0.2177, 0.9988], ["In", 0.2392, 0.0017, 0.0011], ["Ga", 0.0332, 0.7496, 0.0035], ["In", 0.2488, 0.4898, 0.9838], ["Ga", 0.4787, 0.2795, 0.9953], ["In", 0.7983, 0.9613, 0.9973], ["Ga", 0.4945, 0.741, 0.0028], ["In", 0.7185, 0.527, 0.0029], ["O", 0.9859, 0.0361, 0.4971], ["O", 0.9661, 0.9634, 0.8989], ["O", 0.1221, 0.7741, 0.7701], ["O", 0.3524, 0.4094, 0.4664], ["Ga", 0.0383, 0.9688, 0.9474], ["Ga", 0.6314, 0.827, 0.6063], ["O", 0.5164, 0.8721, 0.6397], ["Hf", 0.74, 0.2, 0.837], ["Ga", 0.4125, 0.9761, 0.7741], ["O", 0.3729, 0.4541, 0.7332], ["O", 0.6455, 0.6423, 0.4716], ["O", 0.5828, 0.6595, 0.9605], ["O", 0.1093, 0.4247, 0.793], ["O", 0.903, 0.7062, 0.6298], ["Hf", 0.7715, 0.4975, 0.8997], ["Ga", 0.2355, 0.736, 0.7353], ["Hf", 0.2966, 0.4842, 0.7914], ["O", 0.7357, 0.4162, 0.9543], ["O", 0.4386, 0.028, 0.8882], ["O", 0.6212, 0.976, 0.581], ["Hf", 0.266, 0.7528, 0.9394], ["Ga", 0.0168, 0.1427, 0.6189], ["Ga", 0.7855, 0.3524, 0.7486], ["Hf", 0.001, 0.3543, 0.5334], ["Ga", 0.8769, 0.8543, 0.5188], ["Hf", 0.1238, 0.6482, 0.5346], ["Ga", 0.1093, 0.1144, 0.5199], ["Ga", 0.3674, 0.4447, 0.519], ["Ga", 0.4733, 0.0209, 0.6176], ["O", 0.2634, 0.4236, 0.8547], ["Hf", 0.1684, 0.7643, 0.8313], ["Ga", 0.2099, 0.6995, 0.6351], ["O", 0.8948, 0.3918, 0.5781], ["O", 0.6715, 0.1264, 0.8966], ["O", 0.2974, 0.3461, 0.6311], ["Ga", 0.2943, 0.0467, 0.8582], ["O", 0.0757, 0.6388, 0.8497], ["Ga", 0.2454, 0.9387, 0.6188], ["O", 0.9785, 0.6443, 0.7102], ["O", 0.8716, 0.2605, 0.5041], ["O", 0.1355, 0.6328, 0.4698], ["O", 0.7376, 0.0778, 0.4973], ["O", 0.7581, 0.8781, 0.6365], ["Hf", 0.4244, 0.64, 0.571], ["O", 0.1334, 0.3885, 0.568], ["O", 0.7989, 0.5002, 0.839], ["Hf", 0.2665, 0.1837, 0.6489], ["O", 0.4135, 0.1715, 0.6163], ["Hf", 0.467, 0.3373, 0.6082], ["Hf", 0.6227, 0.4893, 0.818], ["O", 0.9555, 0.5776, 0.7824], ["Ga", 0.7858, 0.3052, 0.5983], ["Hf", 0.6122, 0.1324, 0.7075], ["O", 0.3442, 0.9914, 0.6601], ["O", 0.6752, 0.8991, 0.8699], ["Hf", 0.7624, 0.0552, 0.6266], ["O", 0.296, 0.2061, 0.7059], ["O", 0.2578, 0.7803, 0.6822], ["O", 0.3754, 0.3508, 0.9613], ["Hf", 0.2986, 0.3334, 0.9017], ["O", 0.0369, 0.4747, 0.6672], ["O", 0.0657, 0.1345, 0.8103], ["O", 0.862, 0.9538, 0.5618], ["Hf", 0.4653, 0.253, 0.8113], ["Ga", 0.7566, 0.8813, 0.6977], ["O", 0.9813, 0.7647, 0.5476], ["O", 0.9517, 0.8704, 0.9797], ["Hf", 0.9339, 0.7554, 0.7598], ["Ga", 0.5212, 0.155, 0.9088], ["O", 0.5074, 0.7198, 0.8816], ["O", 0.3958, 0.8176, 0.9699], ["O", 0.2202, 0.7818, 0.5188], ["Ga", 0.8652, 0.1129, 0.5324], ["O", 0.6209, 0.3216, 0.8262], ["O", 0.347, 0.5837, 0.9359], ["O", 0.864, 0.2226, 0.6419], ["O", 0.2334, 0.0337, 0.5159], ["O", 0.1749, 0.9474, 0.8467], ["O", 0.6453, 0.3505, 0.6166], ["O", 0.7887, 0.3076, 0.8861], ["O", 0.1851, 0.9074, 0.9491], ["Hf", 0.1496, 0.2705, 0.8228], ["Ga", 0.6038, 0.7131, 0.5197], ["O", 0.3349, 0.7383, 0.6041], ["Hf", 0.9833, 0.5055, 0.8377], ["O", 0.8412, 0.0635, 0.8497], ["O", 0.7723, 0.665, 0.9069], ["O", 0.8204, 0.4577, 0.6619], ["Ga", 0.664, 0.4109, 0.6703], ["O", 0.5982, 0.1048, 0.6483], ["Ga", 0.556, 0.9788, 0.8492], ["O", 0.5106, 0.2285, 0.7518], ["O", 0.2032, 0.578, 0.7456], ["O", 0.579, 0.2138, 0.958], ["O", 0.7283, 0.8952, 0.9441], ["O", 0.4237, 0.3381, 0.5521], ["O", 0.3404, 0.858, 0.7489], ["O", 0.2296, 0.1902, 0.8745], ["Hf", 0.0011, 0.9978, 0.8383], ["O", 0.034, 0.343, 0.8616], ["O", 0.7013, 0.2878, 0.7055], ["O", 0.2853, 0.5634, 0.5433], ["O", 0.458, 0.7692, 0.5278], ["O", 0.0842, 0.268, 0.6475], ["O", 0.9425, 0.5025, 0.9029], ["O", 0.5017, 0.0031, 0.7276], ["O", 0.145, 0.6702, 0.9741], ["Ga", 0.94, 0.3391, 0.6708], ["O", 0.163, 0.3863, 0.9367], ["O", 0.6068, 0.549, 0.6872], ["O", 0.3641, 0.0889, 0.809], ["O", 0.8959, 0.8646, 0.7178], ["O", 0.9347, 0.3692, 0.7274], ["Ga", 0.7921, 0.9975, 0.9013], ["O", 0.4972, 0.5432, 0.5147], ["O", 0.8296, 0.0888, 0.9497], ["O", 0.967, 0.8538, 0.8128], ["O", 0.7655, 0.1596, 0.5767], ["O", 0.2673, 0.7686, 0.8813], ["O", 0.4574, 0.5173, 0.6151], ["Hf", 0.7582, 0.2417, 0.9397], ["Hf", 0.9542, 0.8468, 0.6061], ["Hf", 0.3418, 0.9078, 0.5218], ["O", 0.8895, 0.8545, 0.4634], ["O", 0.163, 0.0749, 0.6183], ["O", 0.0941, 0.0979, 0.976], ["Ga", 0.4524, 0.7272, 0.8274], ["O", 0.4472, 0.6807, 0.7096], ["O", 0.1211, 0.6088, 0.5978], ["Ga", 0.4028, 0.3053, 0.7214], ["Ga", 0.9153, 0.5856, 0.6616], ["O", 0.7727, 0.7047, 0.7572], ["Hf", 0.1585, 0.4448, 0.6227], ["O", 0.6915, 0.477, 0.7617], ["O", 0.0058, 0.1672, 0.5617], ["Hf", 0.4218, 0.5338, 0.6789], ["O", 0.3633, 0.9601, 0.5807], ["O", 0.9347, 0.288, 0.9551], ["O", 0.0063, 0.5089, 0.5068], ["O", 0.1233, 0.8393, 0.6173], ["O", 0.1239, 0.2556, 0.4966], ["O", 0.5001, 0.9973, 0.501], ["Hf", 0.6271, 0.6525, 0.7374], ["O", 0.4462, 0.2623, 0.8785], ["O", 0.4569, 0.4392, 0.8092], ["O", 0.5942, 0.5073, 0.8848], ["O", 0.2994, 0.3001, 0.7906], ["O", 0.6089, 0.6955, 0.5779], ["Hf", 0.0462, 0.5072, 0.7381], ["O", 0.5581, 0.646, 0.796], ["O", 0.2607, 0.5574, 0.6574], ["O", 0.3138, 0.6639, 0.8114], ["O", 0.4898, 0.3603, 0.6752], ["Hf", 0.656, 0.7733, 0.9127], ["Ga", 0.0178, 0.3723, 0.9178], ["Hf", 0.4357, 0.8543, 0.6941], ["O", 0.7481, 0.0406, 0.6976], ["O", 0.3516, 0.8922, 0.4582], ["Ga", 0.6404, 0.982, 0.5241], ["O", 0.5914, 0.109, 0.8207], ["O", 0.6212, 0.8096, 0.7097], ["O", 0.8119, 0.2479, 0.7872], ["Ga", 0.4909, 0.5896, 0.9158], ["O", 0.4732, 0.8816, 0.8165], ["O", 0.7089, 0.8345, 0.513], ["O", 0.9347, 0.0115, 0.6321]]}, "definitions": "The barrier for holes is the channel's valence edge less the insulator's, and that for electrons is the insulator's conduction edge less the channel's. By our own rule, the glass's valence edge passes over one filled level for every 20 anions, which in oxides usually puts it 0.2 to 0.7 eV under the highest, and with nitrogen can put it further. Its conduction edge passes over up to as many empty levels that are spread over fewer than ten atoms.", "run_times": ["r²SCAN and HSE06 on the channel's crystal in our DFT code (8 atoms): 279 s on 16 vCPUs (AMD EPYC).", "melt, quench and vibrations of the glass with PET-MAD, 6 runs (110 atoms): 1,076 to 1,685 s each on 4 vCPUs (Intel Xeon).", "r²SCAN relaxation of the glass in our DFT code, 6 runs (110 atoms): 216 to 539 s each on 16 vCPUs (AMD EPYC).", "levels of the glass in our DFT code, once with HSE06 and twice with dielectric-dependent PBE0, 6 runs (110 atoms): 463 to 854 s each on 16 vCPUs (AMD EPYC, Intel Xeon).", "melt and quench of the insulator on the channel with PET-MAD, 10 runs (254 atoms): 666 to 1,337 s each on 16 vCPUs (AMD EPYC, Intel Xeon).", "r²SCAN relaxation of the stack in our DFT code, 10 runs (254 atoms): 360 to 1,750 s each on 16 vCPUs (AMD EPYC, Intel Xeon)."]}